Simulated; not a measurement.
{"formula": "Cu(PF6)F", "space_group": "Imma", "property": "band gap and magnetic moments under pressure", "method": {"name": "r²SCAN, from cells of slightly less and more volume with the shape and atoms relaxed, at 0 K", "program": "dft", "known_error": "In our tests of r²SCAN on nine mostly stiff crystals without moments, the gap's dE/d ln V was on average 1.0 eV from the measured one and its dE/dP 7 meV per GPa, though a soft crystal's error per GPa can be many times that, and those tests say nothing of a magnet's slopes."}, "notes": ["The remaining notes are on the crystal's structure and ground state.", "r²SCAN can choose the wrong magnetic order, or give one to a crystal that really has none."], "caution": "Some of these results are doubtful; see the notes after them.", "structure": {"cell": {"a": 6.822, "b": 10.379, "c": 6.583}, "sites": [["Cu", "4c", 0.25, 0.25, 0.25], ["P", "4a", 0, 0, 0], ["F", "4e", 0, 0.25, 0.3534], ["F", "8h", 0, -0.0212, 0.2372], ["F", "16j", 0.1704, 0.1106, 1.0235]], "relaxed_in": "r²SCAN", "starting_structure": "a calculated one from the Open Quantum Materials Database"}, "values": {"gap_slope_with_pressure_meV_per_GPa": -13.8, "gap_slope_with_log_volume_eV": 0.15, "least_direct_gap_slope_with_log_volume_eV": 0.21, "log_moment_slope_with_log_volume": -0.02, "hydrostatic_bulk_modulus_GPa": 10.7}, "ground_state": {"method": "r²SCAN", "program": "dft", "energy_above_hull_meV_per_atom": 18, "band_gap_eV": 1.64, "magnetic_order": "antiferromagnetic"}, "notes_on_the_results": {"notes": ["With 2% less and more volume (steps of 0.02 in ln V), and the shape and atoms relaxed, in the same magnetic order, the pressure changes by +0.23 and −0.20 GPa, which is a bulk modulus of 10.7 GPa. Each 1% of volume changes a by 0.02%, b by −0.15% and c by 1.12%.", "The r²SCAN gap changes by −3 meV when squeezed and by +3 meV when stretched, so dE/d ln V is 0.15 eV and dE/dP is −13.8 meV per GPa.", "The least direct gap changes by −4 meV when squeezed and by +4 meV when stretched, so its dE/d ln V is 0.21 eV and its dE/dP is −19.8 meV per GPa.", "The integral of the spin density's size, which is 0.11 μB per atom, changes by +0.04% when squeezed and by −0.04% when stretched, so d ln m/d ln V is −0.02.", "A slope of under 1 eV in the volume is within the method's error, so even its sign is unsure.", "The remaining notes are on the crystal's structure and ground state.", "The crystal's relaxation moved far from the starting structure.", "Without a U, the gap in r²SCAN of a compound with moments on an open d shell can be several times too narrow."]}, "run_times": {"this_property": ["r²SCAN relaxation in a fixed cell, 8 runs (18 atoms, 180 k-points, spin-polarised): from 18 s (1 step) to 79 s (5 steps) on 16 vCPUs, summing to 4.0 min.", "r²SCAN single point with band energies, 3 runs (18 atoms, 180 k-points, bands at 54 k-points, spin-polarised): 15 to 21 s each on 16 vCPUs, summing to 51 s.", "Together these used 78 vCPU-minutes."]}}